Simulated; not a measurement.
{"formula": "BaZr(AsO4)2", "space_group": "P-3", "property": "electric field gradients and quadrupole couplings", "method": {"name": "r²SCAN", "program": "dft", "known_error": "In our tests on 74 crystals, 83 quadrupole couplings of various elements lay typically 10% from the measured ones, and within 25% four times in five, though small ones can be far off."}, "notes": ["The gradients are for atoms at rest. Vzz is the tensor's principal value of largest size. A coupling is the size of eQVzz/h, for the isotope's tabulated quadrupole moment Q (Stone, IAEA, INDC(NDS)-0833, 2021). A site's number counts its element's sites in the structure's order.", "The remaining notes are on the crystal's structure and ground state.", "The gap in r²SCAN is typically 20 to 30% too narrow, by our tests."], "values": {"sites": {"Ba": {"Vzz_1e21_V_per_m2": 0.71, "asymmetry": 0.0, "isotope": "137Ba", "quadrupole_coupling_size_MHz": 4.06, "highest_NQR_line_MHz": 2.03}, "Zr": {"Vzz_1e21_V_per_m2": -5.29, "asymmetry": 0.0, "isotope": "91Zr", "quadrupole_coupling_size_MHz": 22.5, "highest_NQR_line_MHz": 6.75}, "As": {"Vzz_1e21_V_per_m2": -7.6, "asymmetry": 0.0, "Vzz_axis": "along c (towards a neighbouring O)", "isotope": "75As", "quadrupole_coupling_size_MHz": 57.2, "highest_NQR_line_MHz": 28.6}, "O1": {"Vzz_1e21_V_per_m2": 13.3, "asymmetry": 0.0, "isotope": "17O", "quadrupole_coupling_size_MHz": 8.26, "highest_NQR_line_MHz": 2.48}, "O2": {"Vzz_1e21_V_per_m2": 11.8, "asymmetry": 0.07, "isotope": "17O", "quadrupole_coupling_size_MHz": 7.33, "highest_NQR_line_MHz": 2.2}}}, "structure": {"cell": {"a": 5.313, "c": 7.695}, "sites": [["Ba", "1a", 0, 0, 0], ["Zr", "1b", 0, 0, 0.5], ["As", "2d", "1/3", "2/3", 0.2557], ["O", "2d", "1/3", "2/3", 0.0407], ["O", "6g", 0.0805, 0.3361, 0.3307]], "relaxed_in": "r²SCAN", "starting_structure": "a calculated one from the Alexandria database"}, "ground_state": {"method": "r²SCAN", "program": "dft", "energy_above_hull_meV_per_atom": 14, "magnetic_order": "none"}, "notes_on_the_results": {"notes": ["By Löwdin's projections, As's p orbital along the axis of Vzz holds 0.66 electrons, and the two across it 0.66 each on average. These counts move charge from anions to cations, so they compare only between sites with like neighbours, and to about 0.03 electron. In our tests an imbalance of under 0.2 electron followed the gradient poorly.", "The remaining notes are on the crystal's structure and ground state.", "The crystal lies 14 meV per atom above another structure of this formula, one from the Materials Project in space group C2/m."]}, "run_times": {"this_property": ["r²SCAN single point with electric field gradients (12 atoms, 192 k-points): 10 s on 4 vCPUs (AMD EPYC).", "r²SCAN single point (12 atoms, 192 k-points): 11 s on 4 vCPUs (AMD EPYC).", "Together these used 84 vCPU-seconds."]}}